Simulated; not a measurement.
{"formula": "La4ScTe5", "space_group": "I4/mmm", "property": "plasma frequency and Fermi velocity", "method": {"name": "r²SCAN+rVV10", "program": "The DFT code and BoltzTraP2 26.3.1", "known_error": "In our tests on 28 metals, its plasma frequencies missed the measured ones by 13% in the median and were mostly too high, most of all in the magnets Fe and FeSn, at 1.7 and 2.6 times the measured."}, "notes": ["BoltzTraP2 interpolated the bands from 456 irreducible k-points. The sums over the Fermi surface are at 300 K, without spin–orbit coupling. The plasma frequency is Drude's, unscreened. All electrons are taken to have one mean free path λ, which isn't calculated. Correlations that make electrons heavier are left out."], "caution": "The crystal's structure or ground state is in some doubt; see the notes after the results.", "values": {"plasma_frequency_eV": 3.78, "rms_fermi_velocity_1e5_m_per_s": 4.86, "resistivity_times_mean_free_path_1e-16_ohm_m2": 17.8, "lowest_plasma_frequency_eV": 3.07, "highest_plasma_frequency_eV": 4.09, "resistivity_times_mean_free_path_along_best_axis_1e-16_ohm_m2": 15.5, "resistivity_times_mean_free_path_along_worst_axis_1e-16_ohm_m2": 25.4}, "structure": {"cell": {"a": 4.5, "c": 31.765}, "sites": [["La", "4e", 0, 0, 0.1937], ["La", "4e", 0, 0, 0.3989], ["Sc", "2a", 0, 0, 0], ["Te", "2b", 0, 0, 0.5], ["Te", "4e", 0, 0, 0.0916], ["Te", "4e", 0, 0, 0.2967]], "relaxed_in": "r²SCAN+rVV10", "starting_structure": "a calculated one from the Alexandria database"}, "ground_state": {"method": "r²SCAN+rVV10", "program": "dft", "energy_above_hull_meV_per_atom": 59, "magnetic_order": "none"}, "notes_on_the_results": {"notes": ["The plasma frequency is 4.09 eV in the ab plane and 3.07 along c, with a root mean square of 3.78. On their own k-mesh, these sums have 0.74 states per eV and atom at the Fermi level.", "The resistivity times λ is 15.5 × 10⁻¹⁶ Ω m² in the ab plane and 25.4 along c, with a harmonic mean of 17.8.", "The remaining notes are on the crystal's structure and ground state.", "Another structure of this formula, one from Alexandria in space group R-3m, lies 30 meV per atom below the crystal."]}, "run_times": {"this_property": ["r²SCAN+rVV10 single point with band energies, 7 runs (10 atoms, 144 k-points): from 8 s (bands at 72 k-points) to 76 s (bands at 320 k-points) on 16 vCPUs, summing to 3.8 min.", "BoltzTraP2, band interpolation and Boltzmann transport, 4 runs (10 atoms, 10 bands): from 3 s (35 irreducible k-points) to 5 s (456 irreducible k-points) on 4 vCPUs (Intel Xeon), summing to 16 s.", "Together these used 61 vCPU-minutes."]}}